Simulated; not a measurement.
{"fragment": "SiH3SiH2SiH2", "formula": "Si3H7", "covered_by": "Me-amd*, 3 in the cell, or 1.9 a nm²", "abbreviations": {"Me-amd": "N,N'-dimethylacetamidinate, C4H9N2"}, "face": "NiSi(111)", "about": "Part of a network of reactions for the thermal atomic layer deposition of NiSi on itself. The slab was cut from the crystal at rev-vdW-DF2's lattice (a = 5.156, b = 3.364, c = 5.600 Å), and is 8.2 Å thick, with its lowest 57% of atoms held and Ni and Si outermost. In rev-vdW-DF2 it had the lowest surface energy, by only 1 to 3%, of 39 endings of 9 low-index faces that aren't polar, each in its smallest cell, at chemical potentials midway between those of the film's equilibria with its two neighbouring solids. In rev-vdW-DF2's tests of this slab with Cl, CO and an adatom, a finer k-mesh than the energies' moved an energy of adsorption by up to 0.01 eV (0.8%), a wider cell (where the site was the same) by 0.009 eV (0.7%), and more held layers by 0.03 eV (2.3%), where the percentages are of those energies' mean size.", "method": "Plane-wave PAW DFT in our DFT code. rev-vdW-DF2 made the structures and vibrations, from starts that learned potentials proposed, and r²SCAN+rVV10, optB88-vdW and RPBE are single points on those structures. optB88-vdW is close kin to rev-vdW-DF2, so their agreement shows little. RPBE has no dispersion, so it binds large fragments too weakly, to the slab and to each other. A star marks what is adsorbed. Energies are electronic, with no zero-point energy unless they say so. PET-MAD ran with D3 dispersion. The slab is Ni56Si64, with its lowest 68 atoms held, in a cell of 1.54 nm² by 25 Å, with a dipole correction. Its k-mesh is 2×2 shifted for structures and 3×3 shifted for energies, which are extrapolated from a Gaussian smearing of 0.2 eV. Each energy had a search for lower electronic states. rev-vdW-DF2's also tested for a magnet, and the other methods have spin only where it found one. In a bond or a structure the slab's atoms are marked (s) and the layer's (l), and z is from the slab's highest atom under the layer alone. Atoms count as bonded within 1.22 times the sum of their covalent radii plus 0.1 Å, and hollows of different stacking aren't told apart. The layer's copies are spectators, and whatever the equation names is added to them. Every structure has that same count, which stay whole on the slab but are arranged anew, and its energy is taken against the layer alone, as its own search arranged it, which needn't be the lowest way. What is added can squeeze the spectators into the rest of a small cell, which can cost more than on a wide face at this coverage. Only a metal atom that is added, bare or in a complex, may bond to spectators, and not if one of its ligands is their like. Any other bond to one counts as another species, and so as another step. Whether such a layer would form, or last at a process's temperature, isn't tested here.", "the_layer_alone_in_rev-vdW-DF2": {"copies_by_their_bonds": {"C to 1 Si; N to 1 Si (×2)": 2, "N to 1 Si (×2)": 1}}, "known_errors": ["Against 9 binding energies of H, O and small molecules on Ru, Rh and Ir, derived from measurements, the mean absolute error was 0.33 eV (29% of the mean size) in rev-vdW-DF2, 0.49 (43%) in r²SCAN+rVV10, 0.33 (29%) in optB88-vdW and 0.29 (25%) in RPBE. In rev-vdW-DF2, all of them were too strong. RPBE's error is mostly that of NH₃ and two alkanes, which it binds too weakly or not at all. In rev-vdW-DF2, 7 differences between them of over 0.2 eV (0.61 on average) were 25% off, and 100% had the right sign. So rev-vdW-DF2 missed our pass mark (0.2 eV and 25%, with differences under 50% off and 85% right in sign). Trends between faces are barely tested. No measured case had a halogen, a precursor or a large ligand, or was on Mo or a compound.", "That check is of clean faces. Among spectators only two values were checked, water's binding among O on Ru and CO's barrier to burning among O on Rh (with 0.44 of a layer, against the measured 0.5), and the mean absolute error was 0.18 eV (20% of the mean size) in rev-vdW-DF2, 0.33 (37%) in r²SCAN+rVV10, 0.18 (21%) in optB88-vdW and 0.27 (30%) in RPBE. These are too few for a pass.", "A lower arrangement may exist. A fragment that is no step's reactant has seldom had such a start.", "Of 161 random states and tops on covered faces, a search twice as long from another seed found one lower by over 0.1 eV for 29 (18%), by 1.12 eV at most, and only a higher one for 25. It found one for 1 of the 2 that had none.", "In 14 random cases with no spin in the narrower cells, VASP's r²SCAN+rVV10 gave the saddles' heights over their two ends within 0.008 eV of this program's on average (1.0% of their mean size), and 0.04 eV at worst."], "search": "The learned potential PET-MAD relaxed 120 starts, and then 64 changes to the lowest. Some were set aside, as a spectator broke up (1 start); it broke up (1 start). Another learned potential relaxed the lowest again. DFT relaxed 4 of the proposed structures.", "run_times": ["a search for a fragment's layers with the learned potential PET-MAD (240 atoms): 5,788 s on 16 vCPUs (AMD EPYC).", "anneals by molecular dynamics, and relaxations with a learned potential, and not DFT (165 atoms): 123 s on one shared H100.", "relaxations with a learned potential, and not DFT, 2 runs (165 to 175 atoms): 2 to 3 s each on one shared H100.", "rev-vdW-DF2 relaxation of a slab in our DFT code, 8 runs (165 to 175 atoms): 231 to 1,324 s each on 16 vCPUs (AMD EPYC, Intel Xeon).", "rev-vdW-DF2 single point on a slab in our DFT code, with a search for lower electronic states, 3 runs (165 atoms): 68 to 925 s each on 16 vCPUs (AMD EPYC, Intel Xeon).", "a search for a fragment's poses with the learned potential PET-MAD (130 atoms): 1,501 s on 16 vCPUs (Intel Xeon).", "a search for a fragment's poses among spectators with the learned potential PET-MAD (175 atoms): 2,163 s on 16 vCPUs (Intel Xeon).", "r²SCAN+rVV10 single point on a slab in our DFT code, with a search for lower electronic states (165 atoms): 362 s on 16 vCPUs (Intel Xeon).", "optB88-vdW single point on a slab in our DFT code, with a search for lower electronic states (165 atoms): 99 s on 16 vCPUs (AMD EPYC).", "RPBE single point on a slab in our DFT code, with a search for lower electronic states (165 atoms): 69 s on 16 vCPUs (AMD EPYC)."]}